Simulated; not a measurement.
{"formula": "CuFe2F8·2H2O", "space_group": "C2/c", "property": "effective masses", "method": {"name": "r²SCAN+U without spin–orbit coupling or phonons, as the bare bands' conductivity masses, averaged over each edge's carriers at 300 K", "program": "The DFT code and BoltzTraP2 26.3.1", "known_error": "We have no test on magnets or on bands as narrow as its electrons' and holes', whose masses depend strongly on the functional and the U, and whose real carriers often hop as small polarons."}, "notes": ["A carrier's mass is the harmonic mean over directions.", "The distance to the next band is the least at one k-point, among the states within 0.1 eV of the edge.", "The moments are held in their order, which a real crystal may have lost at 300 K. Another order, even of nearly the same energy, can halve or double a heavy mass.", "Values are capped at 50 mₑ. A heavier mass is only rough, and the interpolation's noise can make it far too light.", "These masses can depend strongly on the U, and with the same U two codes differed by a quarter in one of our tests. Real carriers in such a crystal may hop as small polarons, which are left out.", "Coordinates of k are in the reciprocal axes of the conventional cell.", "The remaining notes are on the crystal's structure and ground state.", "r²SCAN+U can choose the wrong magnetic order, or give one to a crystal that really has none."], "caution": "Some of these results are doubtful; see the notes after them.", "values": {"electron_mass_mₑ": 18, "electron_masses_by_direction_mₑ": {"along a": 7.5, "along b": 32, "along c": "over 50"}, "electron_density_of_states_mass_mₑ": 10, "effective_density_of_conduction_states_at_300_K_per_cm3": 8.3e+20, "conduction_bottom_at": "zone-boundary point k = (1, 0, −0.5)", "distance_to_the_next_conduction_band_of_its_spin_eV": 0.37, "hole_mass_mₑ": "over 50", "hole_masses_by_direction_mₑ": {"along b": "over 50", "along a": "over 50", "along c": "over 50"}, "hole_density_of_states_mass_mₑ": 21, "effective_density_of_valence_states_at_300_K_per_cm3": 2.5e+21, "valence_top_at": "zone-boundary point k = (0.5, 0.5, −0.5)", "distance_to_the_next_valence_band_of_its_spin_eV": 0.2}, "structure": {"cell": {"a": 7.521, "b": 7.523, "c": 13.001, "beta": 90.26}, "sites": [["Cu", "4c", 0.25, 0.25, 0], ["Fe", "8f", 0.2497, 0.0578, 0.2528], ["O", "8f", 0.0041, 0.2647, 0.4914], ["H", "8f", 0.0782, 0.1753, 0.4577], ["H", "8f", 0.0788, 0.3373, 0.5364], ["F", "4e", 0, 0.1176, 0.25], ["F", "4e", 0, 0.5027, 0.25], ["F", "8f", 0.1923, 0.1908, 0.7418], ["F", "8f", 0.2499, 0.4255, 0.8956], ["F", "8f", 0.246, 0.0496, 0.4]], "relaxed_in": "r²SCAN+U (U = 2.5 eV on Fe)", "starting_structure": "a measured one from the Crystallography Open Database"}, "ground_state": {"method": "r²SCAN+U", "program": "dft", "energy_above_hull_meV_per_atom": 0, "magnetic_order": "antiferromagnetic"}, "notes_on_the_results": {"notes": ["Electrons, whose edge lies at the zone-boundary point k = (1, 0, −0.5): 7.48 mₑ along a, 32.0 along b and 30000 along c, with a harmonic mean of 18.2. Their density-of-states mass, with all bands and valleys, is 10.3 mₑ. At the edge's own wavevector, the next band of its spin lies 0.51 eV higher. Among the states within 0.1 eV of the edge, that vertical distance falls to about 0.37 eV.", "Holes, whose edge lies at the zone-boundary point k = (0.5, 0.5, −0.5): 65 mₑ along b, 66 along a and 650 along c, with a harmonic mean of 93. Their density-of-states mass, with all bands and valleys, is 21.2 mₑ. At the edge's own wavevector, the next band of its spin lies 0.27 eV lower. Among the states within 0.1 eV of the edge, that vertical distance falls to about 0.20 eV.", "HSE06 puts the conduction bottom at zone-boundary point k = (0.5, 0.5, −0.5), so the electrons' masses may differ from these.", "The gap of these bands, 2.23 eV, is well under HSE06's, 4.85, but HSE06 can overstate the gaps of such compounds, so either may be the nearer.", "The remaining notes are on the crystal's structure and ground state.", "The crystal has moments on Cu, which has no U, and in our tests on such compounds the gap in r²SCAN+U was typically a third of HSE06's."]}, "run_times": {"this_property": ["r²SCAN+U single point with band energies, 4 runs (34 atoms, 100 k-points, spin-polarised): from 92 s (bands at 76 k-points) to 4.0 min (bands at 320 k-points) on 16 vCPUs (Intel Xeon), summing to 11 min.", "BoltzTraP2, band interpolation and Boltzmann transport (34 atoms, 12 bands, 111 irreducible k-points): 5 s on 4 vCPUs (AMD EPYC).", "Together these used 3.0 vCPU-hours."]}}